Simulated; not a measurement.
{"series": "on α-cristobalite SiO₂(101) with 4.9 single silanols per nm²: first MCl₅ binds at O–H and loses Cl as HCl; and in this step Si₂H₆ swaps H for the grafted group's Cl", "what_changes": "the central atom M", "about": "These values are gathered from the members' own records, and the series may have further members that aren't given here. A pair of members is compared in the methods that have both. The methods disagree on it if two put it in opposite orders, each by more than any stated margin, and it's otherwise too close to tell if one is within that margin. Signs are counted likewise. A percentage is null where the mean size is within the margin. Agreement between methods doesn't show that they're right.", "quantities": [{"quantity": "the barrier from the lowest earlier minimum on the surface to the saddle, in eV", "methods_and_checks": [{"for": ["Mo", "W"], "about": "Plane-wave PAW DFT on slabs in the DFT code, with no zero-point terms. A learned potential proposed the structures, r²SCAN+rVV10 converged them, and any other method is a single point on those. This sort of step hasn't been checked against measurements. Where 17 of our saddles' energies from the gas were set against experiments, mostly for small molecules on silicon and metals, r²SCAN+rVV10 was off by 0.38 eV on average (70% of their mean size), and too low in 16. On the same structures the error was 0.30 eV (55%) in rev-vdW-DF2, 0.28 eV (51%) in RPBE. RPBE has no dispersion term, so can put a state that dispersion binds, as it does a large adsorbed molecule, far too high. The methods' agreement is therefore also counted without it. A value “on a cluster” is a hybrid's on the slab, corrected to the named method on a cluster that is cut from it, and so isn't independent of that hybrid's."}, {"for": ["Ta"], "about": "Plane-wave PAW DFT on slabs in the DFT code, with no zero-point terms. A learned potential proposed the structures, r²SCAN+rVV10 converged them, and any other method is a single point on those. This sort of step hasn't been checked against measurements. Where 17 of our saddles' energies from the gas were set against experiments, mostly for small molecules on silicon and metals, r²SCAN+rVV10 was off by 0.38 eV on average (70% of their mean size), and too low in 16. On the same structures the error was 0.30 eV (55%) in rev-vdW-DF2, 0.28 eV (51%) in RPBE. RPBE has no dispersion term, so can put a state that dispersion binds, as it does a large adsorbed molecule, far too high. The methods' agreement is therefore also counted without it."}], "members": [{"member": "Mo", "r²SCAN+rVV10": 0.65, "CCSD(T) on a cluster": 0.7, "HSE06-D3(BJ)": 0.66, "rev-vdW-DF2": 0.68, "RPBE": 0.82, "ωB97M-V on a cluster": 0.72}, {"member": "Ta", "r²SCAN+rVV10": 1.08, "HSE06-D3(BJ)": 1.02, "rev-vdW-DF2": 1.05, "RPBE": 0.82, "ωB97M-V": 1.12}, {"member": "W", "r²SCAN+rVV10": 0.93, "HSE06-D3(BJ)": 0.82, "rev-vdW-DF2": 0.9, "RPBE": 0.58, "ωB97M-V on a cluster": 0.96}], "agreement": {"margin": 0.03, "all methods but CCSD(T) on a cluster and RPBE and ωB97M-V on a cluster": {"on_each_member's_sign": {"agree": 3, "disagree": 0}, "on_each_pair's_order": {"agree": 3, "disagree": 0}}, "all methods": {"on_each_member's_sign": {"agree": 3, "disagree": 0}, "on_each_pair's_order": {"agree": 1, "disagree": 1, "too_close_to_tell": 1}}, "HSE06-D3(BJ) against r²SCAN+rVV10": {"on_each_member's_sign": {"agree": 3, "disagree": 0}, "on_each_pair's_order": {"agree": 3, "disagree": 0}, "mean_difference": -0.0533, "mean_absolute_difference_as_percent_of_the_mean_size": 6.8, "mean_absolute_difference_in_changes_between_members_as_percent_of_their_mean_size": 27.9}, "rev-vdW-DF2 against r²SCAN+rVV10": {"on_each_member's_sign": {"agree": 3, "disagree": 0}, "on_each_pair's_order": {"agree": 3, "disagree": 0}, "mean_difference": -0.01, "mean_absolute_difference_as_percent_of_the_mean_size": 3.4, "mean_absolute_difference_in_changes_between_members_as_percent_of_their_mean_size": 14.0}, "RPBE against r²SCAN+rVV10": {"on_each_member's_sign": {"agree": 3, "disagree": 0}, "on_each_pair's_order": {"agree": 1, "disagree": 1, "too_close_to_tell": 1}, "mean_difference": -0.147, "mean_absolute_difference_as_percent_of_the_mean_size": 29.3, "mean_absolute_difference_in_changes_between_members_as_percent_of_their_mean_size": 120.9}, "ωB97M-V on a cluster against r²SCAN+rVV10": {"on_each_member's_sign": {"agree": 2, "disagree": 0}, "on_each_pair's_order": {"agree": 1, "disagree": 0}, "mean_difference": 0.05, "mean_absolute_difference_as_percent_of_the_mean_size": 6.3, "mean_absolute_difference_in_changes_between_members_as_percent_of_their_mean_size": 14.3}}}, {"quantity": "the largest rise on the whole way from the reactants to the products, any desorption included, in eV", "methods_and_checks": [{"for": ["Mo", "W"], "about": "Plane-wave PAW DFT on slabs in the DFT code, with no zero-point terms. A learned potential proposed the structures, r²SCAN+rVV10 converged them, and any other method is a single point on those. This sort of step hasn't been checked against measurements. Where 17 of our saddles' energies from the gas were set against experiments, mostly for small molecules on silicon and metals, r²SCAN+rVV10 was off by 0.38 eV on average (70% of their mean size), and too low in 16. On the same structures the error was 0.30 eV (55%) in rev-vdW-DF2, 0.28 eV (51%) in RPBE. RPBE has no dispersion term, so can put a state that dispersion binds, as it does a large adsorbed molecule, far too high. The methods' agreement is therefore also counted without it. A value “on a cluster” is a hybrid's on the slab, corrected to the named method on a cluster that is cut from it, and so isn't independent of that hybrid's."}, {"for": ["Ta"], "about": "Plane-wave PAW DFT on slabs in the DFT code, with no zero-point terms. A learned potential proposed the structures, r²SCAN+rVV10 converged them, and any other method is a single point on those. This sort of step hasn't been checked against measurements. Where 17 of our saddles' energies from the gas were set against experiments, mostly for small molecules on silicon and metals, r²SCAN+rVV10 was off by 0.38 eV on average (70% of their mean size), and too low in 16. On the same structures the error was 0.30 eV (55%) in rev-vdW-DF2, 0.28 eV (51%) in RPBE. RPBE has no dispersion term, so can put a state that dispersion binds, as it does a large adsorbed molecule, far too high. The methods' agreement is therefore also counted without it."}], "members": [{"member": "Mo", "r²SCAN+rVV10": 0.65, "CCSD(T) on a cluster": 0.7, "HSE06-D3(BJ)": 0.7, "rev-vdW-DF2": 0.68, "RPBE": 1.04, "ωB97M-V on a cluster": 0.72}, {"member": "Ta", "r²SCAN+rVV10": 1.16, "HSE06-D3(BJ)": 1.12, "rev-vdW-DF2": 1.08, "RPBE": 1.01, "ωB97M-V": 1.12}, {"member": "W", "r²SCAN+rVV10": 0.93, "HSE06-D3(BJ)": 0.82, "rev-vdW-DF2": 0.9, "RPBE": 0.81, "ωB97M-V on a cluster": 0.96}], "agreement": {"margin": 0.03, "all methods but CCSD(T) on a cluster and RPBE and ωB97M-V on a cluster": {"on_each_member's_sign": {"agree": 3, "disagree": 0}, "on_each_pair's_order": {"agree": 3, "disagree": 0}}, "all methods": {"on_each_member's_sign": {"agree": 3, "disagree": 0}, "on_each_pair's_order": {"agree": 1, "disagree": 1, "too_close_to_tell": 1}}, "HSE06-D3(BJ) against r²SCAN+rVV10": {"on_each_member's_sign": {"agree": 3, "disagree": 0}, "on_each_pair's_order": {"agree": 3, "disagree": 0}, "mean_difference": -0.0333, "mean_absolute_difference_as_percent_of_the_mean_size": 7.3, "mean_absolute_difference_in_changes_between_members_as_percent_of_their_mean_size": 31.4}, "rev-vdW-DF2 against r²SCAN+rVV10": {"on_each_member's_sign": {"agree": 3, "disagree": 0}, "on_each_pair's_order": {"agree": 3, "disagree": 0}, "mean_difference": -0.0267, "mean_absolute_difference_as_percent_of_the_mean_size": 5.1, "mean_absolute_difference_in_changes_between_members_as_percent_of_their_mean_size": 21.6}, "RPBE against r²SCAN+rVV10": {"on_each_member's_sign": {"agree": 3, "disagree": 0}, "on_each_pair's_order": {"agree": 1, "disagree": 1, "too_close_to_tell": 1}, "mean_difference": 0.04, "mean_absolute_difference_as_percent_of_the_mean_size": 24.1, "mean_absolute_difference_in_changes_between_members_as_percent_of_their_mean_size": 105.9}, "ωB97M-V on a cluster against r²SCAN+rVV10": {"on_each_member's_sign": {"agree": 2, "disagree": 0}, "on_each_pair's_order": {"agree": 1, "disagree": 0}, "mean_difference": 0.05, "mean_absolute_difference_as_percent_of_the_mean_size": 6.3, "mean_absolute_difference_in_changes_between_members_as_percent_of_their_mean_size": 14.3}}}, {"quantity": "the saddle's energy from the gas, in eV", "methods_and_checks": [{"for": ["Mo", "W"], "about": "Plane-wave PAW DFT on slabs in the DFT code, with no zero-point terms. A learned potential proposed the structures, r²SCAN+rVV10 converged them, and any other method is a single point on those. This sort of step hasn't been checked against measurements. Where 17 of our saddles' energies from the gas were set against experiments, mostly for small molecules on silicon and metals, r²SCAN+rVV10 was off by 0.38 eV on average (70% of their mean size), and too low in 16. On the same structures the error was 0.30 eV (55%) in rev-vdW-DF2, 0.28 eV (51%) in RPBE. RPBE has no dispersion term, so can put a state that dispersion binds, as it does a large adsorbed molecule, far too high. The methods' agreement is therefore also counted without it. A value “on a cluster” is a hybrid's on the slab, corrected to the named method on a cluster that is cut from it, and so isn't independent of that hybrid's."}, {"for": ["Ta"], "about": "Plane-wave PAW DFT on slabs in the DFT code, with no zero-point terms. A learned potential proposed the structures, r²SCAN+rVV10 converged them, and any other method is a single point on those. This sort of step hasn't been checked against measurements. Where 17 of our saddles' energies from the gas were set against experiments, mostly for small molecules on silicon and metals, r²SCAN+rVV10 was off by 0.38 eV on average (70% of their mean size), and too low in 16. On the same structures the error was 0.30 eV (55%) in rev-vdW-DF2, 0.28 eV (51%) in RPBE. RPBE has no dispersion term, so can put a state that dispersion binds, as it does a large adsorbed molecule, far too high. The methods' agreement is therefore also counted without it."}], "members": [{"member": "Mo", "r²SCAN+rVV10": 0.33, "CCSD(T) on a cluster": 0.32, "HSE06-D3(BJ)": 0.24, "rev-vdW-DF2": 0.38, "RPBE": 1.04, "ωB97M-V on a cluster": 0.32}, {"member": "Ta", "r²SCAN+rVV10": 0.63, "HSE06-D3(BJ)": 0.41, "rev-vdW-DF2": 0.6, "RPBE": 1.01, "ωB97M-V": 0.61}, {"member": "W", "r²SCAN+rVV10": 0.57, "HSE06-D3(BJ)": 0.36, "rev-vdW-DF2": 0.56, "RPBE": 0.81, "ωB97M-V on a cluster": 0.52}], "agreement": {"margin": 0.03, "all methods but CCSD(T) on a cluster and RPBE and ωB97M-V on a cluster": {"on_each_member's_sign": {"agree": 3, "disagree": 0}, "on_each_pair's_order": {"agree": 3, "disagree": 0}}, "all methods": {"on_each_member's_sign": {"agree": 3, "disagree": 0}, "on_each_pair's_order": {"agree": 1, "disagree": 1, "too_close_to_tell": 1}}, "HSE06-D3(BJ) against r²SCAN+rVV10": {"on_each_member's_sign": {"agree": 3, "disagree": 0}, "on_each_pair's_order": {"agree": 3, "disagree": 0}, "mean_difference": -0.173, "mean_absolute_difference_as_percent_of_the_mean_size": 34.0, "mean_absolute_difference_in_changes_between_members_as_percent_of_their_mean_size": 43.3}, "rev-vdW-DF2 against r²SCAN+rVV10": {"on_each_member's_sign": {"agree": 3, "disagree": 0}, "on_each_pair's_order": {"agree": 3, "disagree": 0}, "mean_difference": 0.00333, "mean_absolute_difference_as_percent_of_the_mean_size": 5.9, "mean_absolute_difference_in_changes_between_members_as_percent_of_their_mean_size": 26.7}, "RPBE against r²SCAN+rVV10": {"on_each_member's_sign": {"agree": 3, "disagree": 0}, "on_each_pair's_order": {"agree": 1, "disagree": 1, "too_close_to_tell": 1}, "mean_difference": 0.443, "mean_absolute_difference_as_percent_of_the_mean_size": 86.9, "mean_absolute_difference_in_changes_between_members_as_percent_of_their_mean_size": 156.7}, "ωB97M-V on a cluster against r²SCAN+rVV10": {"on_each_member's_sign": {"agree": 2, "disagree": 0}, "on_each_pair's_order": {"agree": 1, "disagree": 0}, "mean_difference": -0.03, "mean_absolute_difference_as_percent_of_the_mean_size": 6.7, "mean_absolute_difference_in_changes_between_members_as_percent_of_their_mean_size": 16.7}}}, {"quantity": "the adsorption energy, in eV", "methods_and_checks": [{"for": ["Mo", "W"], "about": "Plane-wave PAW DFT on slabs in the DFT code, with no zero-point terms. A learned potential proposed the structures, r²SCAN+rVV10 converged them, and any other method is a single point on those. This sort of step hasn't been checked against measurements. Where 17 of our saddles' energies from the gas were set against experiments, mostly for small molecules on silicon and metals, r²SCAN+rVV10 was off by 0.38 eV on average (70% of their mean size), and too low in 16. On the same structures the error was 0.30 eV (55%) in rev-vdW-DF2, 0.28 eV (51%) in RPBE. RPBE has no dispersion term, so can put a state that dispersion binds, as it does a large adsorbed molecule, far too high. The methods' agreement is therefore also counted without it. A value “on a cluster” is a hybrid's on the slab, corrected to the named method on a cluster that is cut from it, and so isn't independent of that hybrid's."}, {"for": ["Ta"], "about": "Plane-wave PAW DFT on slabs in the DFT code, with no zero-point terms. A learned potential proposed the structures, r²SCAN+rVV10 converged them, and any other method is a single point on those. This sort of step hasn't been checked against measurements. Where 17 of our saddles' energies from the gas were set against experiments, mostly for small molecules on silicon and metals, r²SCAN+rVV10 was off by 0.38 eV on average (70% of their mean size), and too low in 16. On the same structures the error was 0.30 eV (55%) in rev-vdW-DF2, 0.28 eV (51%) in RPBE. RPBE has no dispersion term, so can put a state that dispersion binds, as it does a large adsorbed molecule, far too high. The methods' agreement is therefore also counted without it."}], "members": [{"member": "Mo", "r²SCAN+rVV10": -0.32, "CCSD(T) on a cluster": -0.39, "HSE06-D3(BJ)": -0.42, "rev-vdW-DF2": -0.3, "RPBE": 0.22, "ωB97M-V on a cluster": -0.39}, {"member": "Ta", "r²SCAN+rVV10": -0.46, "HSE06-D3(BJ)": -0.61, "rev-vdW-DF2": -0.45, "RPBE": 0.19, "ωB97M-V": -0.51}, {"member": "W", "r²SCAN+rVV10": -0.36, "HSE06-D3(BJ)": -0.46, "rev-vdW-DF2": -0.33, "RPBE": 0.23, "ωB97M-V on a cluster": -0.44}], "agreement": {"margin": 0.03, "all methods but CCSD(T) on a cluster and RPBE and ωB97M-V on a cluster": {"on_each_member's_sign": {"agree": 3, "disagree": 0}, "on_each_pair's_order": {"agree": 2, "disagree": 0, "too_close_to_tell": 1}}, "all methods": {"on_each_member's_sign": {"agree": 0, "disagree": 3}, "on_each_pair's_order": {"agree": 1, "disagree": 0, "too_close_to_tell": 2}}, "HSE06-D3(BJ) against r²SCAN+rVV10": {"on_each_member's_sign": {"agree": 3, "disagree": 0}, "on_each_pair's_order": {"agree": 3, "disagree": 0}, "mean_difference": -0.117, "mean_absolute_difference_as_percent_of_the_mean_size": 30.7, "mean_absolute_difference_in_changes_between_members_as_percent_of_their_mean_size": 35.7}, "rev-vdW-DF2 against r²SCAN+rVV10": {"on_each_member's_sign": {"agree": 3, "disagree": 0}, "on_each_pair's_order": {"agree": 2, "disagree": 0, "too_close_to_tell": 1}, "mean_difference": 0.02, "mean_absolute_difference_as_percent_of_the_mean_size": 5.3, "mean_absolute_difference_in_changes_between_members_as_percent_of_their_mean_size": 14.3}, "RPBE against r²SCAN+rVV10": {"on_each_member's_sign": {"agree": 0, "disagree": 3}, "on_each_pair's_order": {"agree": 1, "disagree": 0, "too_close_to_tell": 2}, "mean_difference": 0.593, "mean_absolute_difference_as_percent_of_the_mean_size": 156.1, "mean_absolute_difference_in_changes_between_members_as_percent_of_their_mean_size": 78.6}, "ωB97M-V on a cluster against r²SCAN+rVV10": {"on_each_member's_sign": {"agree": 2, "disagree": 0}, "on_each_pair's_order": {"agree": 1, "disagree": 0}, "mean_difference": -0.075, "mean_absolute_difference_as_percent_of_the_mean_size": 22.1, "mean_absolute_difference_in_changes_between_members_as_percent_of_their_mean_size": 25.0}}}, {"quantity": "the reaction energy, in eV", "methods_and_checks": [{"for": ["Mo", "W"], "about": "Plane-wave PAW DFT on slabs in the DFT code, with no zero-point terms. A learned potential proposed the structures, r²SCAN+rVV10 converged them, and any other method is a single point on those. This sort of step hasn't been checked against measurements. Where 17 of our saddles' energies from the gas were set against experiments, mostly for small molecules on silicon and metals, r²SCAN+rVV10 was off by 0.38 eV on average (70% of their mean size), and too low in 16. On the same structures the error was 0.30 eV (55%) in rev-vdW-DF2, 0.28 eV (51%) in RPBE. RPBE has no dispersion term, so can put a state that dispersion binds, as it does a large adsorbed molecule, far too high. The methods' agreement is therefore also counted without it. A value “on a cluster” is a hybrid's on the slab, corrected to the named method on a cluster that is cut from it, and so isn't independent of that hybrid's."}, {"for": ["Ta"], "about": "Plane-wave PAW DFT on slabs in the DFT code, with no zero-point terms. A learned potential proposed the structures, r²SCAN+rVV10 converged them, and any other method is a single point on those. This sort of step hasn't been checked against measurements. Where 17 of our saddles' energies from the gas were set against experiments, mostly for small molecules on silicon and metals, r²SCAN+rVV10 was off by 0.38 eV on average (70% of their mean size), and too low in 16. On the same structures the error was 0.30 eV (55%) in rev-vdW-DF2, 0.28 eV (51%) in RPBE. RPBE has no dispersion term, so can put a state that dispersion binds, as it does a large adsorbed molecule, far too high. The methods' agreement is therefore also counted without it."}], "members": [{"member": "Mo", "r²SCAN+rVV10": 0.15, "CCSD(T) on a cluster": -0.05, "HSE06-D3(BJ)": 0.01, "rev-vdW-DF2": 0.2, "RPBE": -0.03, "ωB97M-V on a cluster": -0.12}, {"member": "Ta", "note": "In RPBE another of its products lies lower.", "r²SCAN+rVV10": 0.52, "HSE06-D3(BJ)": 0.41, "rev-vdW-DF2": 0.5, "RPBE": 0.19, "ωB97M-V": 0.42}, {"member": "W", "note": "In HSE06-D3(BJ) and RPBE another of its products lies lower.", "r²SCAN+rVV10": 0.35, "HSE06-D3(BJ)": 0.28, "rev-vdW-DF2": 0.36, "RPBE": 0.17}], "agreement": {"margin": 0.03, "all methods but CCSD(T) on a cluster and RPBE and ωB97M-V on a cluster": {"on_each_member's_sign": {"agree": 2, "disagree": 0, "too_close_to_tell": 1}, "on_each_pair's_order": {"agree": 3, "disagree": 0}}, "all methods": {"on_each_member's_sign": {"agree": 2, "disagree": 1}, "on_each_pair's_order": {"agree": 2, "disagree": 0, "too_close_to_tell": 1}}, "HSE06-D3(BJ) against r²SCAN+rVV10": {"on_each_member's_sign": {"agree": 2, "disagree": 0, "too_close_to_tell": 1}, "on_each_pair's_order": {"agree": 3, "disagree": 0}, "mean_difference": -0.107, "mean_absolute_difference_as_percent_of_the_mean_size": 31.4, "mean_absolute_difference_in_changes_between_members_as_percent_of_their_mean_size": 18.9}, "rev-vdW-DF2 against r²SCAN+rVV10": {"on_each_member's_sign": {"agree": 3, "disagree": 0}, "on_each_pair's_order": {"agree": 3, "disagree": 0}, "mean_difference": 0.0133, "mean_absolute_difference_as_percent_of_the_mean_size": 7.8, "mean_absolute_difference_in_changes_between_members_as_percent_of_their_mean_size": 18.9}, "RPBE against r²SCAN+rVV10": {"on_each_member's_sign": {"agree": 2, "disagree": 0, "too_close_to_tell": 1}, "on_each_pair's_order": {"agree": 2, "disagree": 0, "too_close_to_tell": 1}, "mean_difference": -0.23, "mean_absolute_difference_as_percent_of_the_mean_size": 67.6, "mean_absolute_difference_in_changes_between_members_as_percent_of_their_mean_size": 40.5}}}]}